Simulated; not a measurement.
{"material": "I4₁md TaAs(001) on Fm-3m Ag(111)", "family": "joints between two conductors", "design": {"substrate": "Ag", "film": "TaAs", "fit": 1}, "method": "One abrupt interface between two stoichiometric slabs in vacuum, at 0 K, with the film strained to the substrate. Indices are on the axes of each space group's standard setting. Each crystal was relaxed beforehand in r²SCAN+rVV10 in VASP. The learned potential PET-MAD ranked its faces and endings, and with D3 chose the arrangement, and but for magnetic metals and some other magnets set the film's thinning and inner displacements and each slab's far face, which DFT holds as they are. On earlier builds of our DFT code (PAW, 480 eV, dipole correction), r²SCAN+rVV10 first relaxed up to 6 Å on each side of the interface, and the same atoms of each slab alone, for up to three pairs of endings. The reported pair is the one that then had the highest work of separation less the cost of its two cuts, which is the potential's less what the bare slabs gain in DFT. The (001) of TaAs is cut with its metal outermost. Wherever its bare slab's outer plane isn't yet wholly of As, the method starts that slab again with its outer bilayer slid and turned over, so that each Ta lies over an atom of As in the next bilayer, and each As over one of Ta. The film is then joined to the substrate again. PET-MAD, with D3, tries 48 placings of the two relaxed slabs as rigid bodies, and r²SCAN+rVV10 relaxes the best. That cell ends 0.33 J/m² below the first, so it's reported, and its positions from the learned potential are that placing's. In the reported joined cell, TaAs's outer plane is wholly of As. The other bare slab is the search's own, and may not be its lowest.", "check_against_measurements": {"summary": "The works were compared with published values for 30 pairs. The 6 pairs of solid elements, whose values rest on estimated surface energies, were 0.27 J/m² off (root mean square), but the 24 of a metal on a carbide, nitride or boride, mostly measured as liquid drops and then raised by 28% (the median by which the solid metals' calculated surface energies exceed their liquids' measured surface tensions), were 1.3 J/m² too high on average, and their differences hardly beat predicting none (1.15 against 1.26 J/m²). The work functions of 41 faces, nearly all of elements, were 0.31 eV off, and 0.11 eV too low on average. Works between other compounds, and the distance, are unchecked. About a fifth of the library was added after this comparison: most of its magnets, ordered alloys and semimetals, every crystal of over 24 atoms, and those with Pr, Nd or a noble gas.", "properties": {"work of separation": {"bar": "missed, with an error in a change of 1.18 J/m², against a bar of 0.45 and 1.44 for predicting no change", "least_change_taken_as_resolved": "1.45 J/m²"}, "contact potential": {"bar": "missed, with an error in a change of 0.41 eV, against a bar of 0.30 and 0.82 for predicting no change", "least_change_taken_as_resolved": "0.45 eV"}}}, "warnings": ["Nothing tests how far the two crystals would react in time, or whether this interface could be grown. Other faces, endings or oxygen contents can give very different values."], "caution": "Some of these results are doubtful; see the notes after them.", "substrate": {"formula": "Ag", "space_group": "Fm-3m", "lattice_lengths_A": [4.083, 4.083, 4.083], "face": "(111)", "cells_in_the_ending": 1, "outer_planes_before_relaxing": "Ag, Ag at 2.4 Å", "bare_work_function_eV": 4.49}, "film": {"formula": "TaAs", "space_group": "I4_1md", "lattice_lengths_A": [3.437, 3.437, 11.67], "face": "(001)", "cells_in_the_ending": 1, "outer_planes_before_relaxing": "Ta, As at 1.0 Å, Ta at 2.9 Å", "on_the_relaxed_bare_face": "each element's outermost atom lies at a depth of 0.0 Å for As and 1.1 Å for Ta", "note": "The lattice lengths are the unstrained crystal's, and the bare levels the strained film's.", "bare_work_function_eV": 4.37}, "fit": "3 cells of TaAs(001) on 5 of Ag(111), with [1-10] along [1-21], in 36.1 Å² and 49 atoms; the film is strained by +2.9% and −1.0% in the plane and −0.5% along its normal", "values": {"work_of_separation_J_per_m2": 1.24, "shortest_distance_across_A": 2.68, "contact_potential_eV": -0.12}, "standard_errors": {}, "definitions": {"work_of_separation_J_per_m2": "The energy to part the interface into two relaxed slabs, with the film still strained.", "shortest_distance_across_A": "The shortest distance between an atom of the substrate and one of the film.", "contact_potential_eV": "The film's work function less the substrate's, on the bare faces that join."}, "search": ["the learned potential PET-MAD, with D3's dispersion, relaxed 32 placings, and has a work of separation of 3.28 J/m² for the first joined cell, against its own bare slabs", "TaAs ends, before relaxing and in one cell of its face, in Ta, As at 1.0 Å, Ta at 2.9 Å"], "other_endings": [], "bonding": "shortest distance across 2.68 Å (As–Ag, the film's atom first); contacts within 1.17 times their covalent radii and 0.7 Å of both atoms' shortest: As–Ag 19.4 per nm² at 2.68–2.91 Å", "structure": {"cell_A": [[0.0, 5.0, 0.0], [-7.217, -2.5, 0.0], [0.0, 0.0, 34.56]], "symbols": "Ag Ag Ag Ag Ag Ag Ag Ag Ag Ag Ag Ag Ag Ag Ag Ag Ag Ag Ag Ag Ag Ag Ag Ag Ag As Ta As Ta As Ta As Ta As Ta As Ta As Ta As Ta As Ta As Ta As Ta As Ta", "substrate_atoms": 25, "positions_from_the_learned_potential_A": [[-5.77, 1.67, 6.63], [-5.77, -0.0, 8.99], [-4.33, 0.83, 11.34], [-5.78, 1.67, 13.69], [-5.78, 0.0, 16.05], [-2.89, 1.67, 6.63], [-2.89, -0.0, 8.99], [-1.44, 0.83, 11.34], [-2.89, 1.67, 13.69], [-2.89, 0.01, 16.05], [-4.33, -0.83, 6.63], [-4.33, 2.5, 8.99], [-2.89, 3.33, 11.34], [-4.33, -0.83, 13.69], [-4.34, 2.5, 16.05], [-7.22, -0.83, 6.63], [-7.22, 2.5, 8.99], [-5.77, -1.67, 11.34], [-0.0, 1.67, 13.69], [-0.01, 0.0, 16.05], [-1.44, 4.17, 6.63], [-1.44, 2.5, 8.99], [0.0, 3.33, 11.34], [-1.45, 4.17, 13.69], [-1.46, 2.51, 16.06], [-2.45, 3.79, 27.93], [-2.44, 1.29, 26.97], [-3.64, 2.55, 24.98], [-3.64, 0.05, 24.01], [-4.85, -1.2, 22.1], [-4.85, 1.3, 21.15], [-4.84, 1.3, 18.34], [-2.44, 1.3, 19.41], [-0.04, 1.29, 27.93], [-0.04, 3.79, 26.97], [-1.24, 0.05, 24.98], [-1.24, 2.55, 24.01], [-2.44, 1.3, 22.1], [-2.44, 3.8, 21.15], [-2.44, 3.8, 18.34], [-0.03, 3.8, 19.41], [-4.85, 1.29, 27.93], [-4.85, -1.21, 26.97], [-6.05, 0.05, 24.98], [-6.05, 2.55, 24.01], [-0.04, 3.8, 22.1], [-0.04, 1.3, 21.15], [-0.03, 1.3, 18.34], [-4.84, -1.2, 19.41]], "relaxed_positions_A": [[-5.77, 1.67, 6.63], [-5.77, -0.0, 8.99], [-4.33, 0.83, 11.34], [-5.76, 1.67, 13.68], [-5.78, -0.03, 16.08], [-2.89, 1.67, 6.63], [-2.89, -0.0, 8.99], [-1.44, 0.83, 11.34], [-2.86, 1.67, 13.68], [-2.91, 0.08, 16.01], [-4.33, -0.83, 6.63], [-4.33, 2.5, 8.99], [-2.89, 3.33, 11.34], [-4.32, -0.82, 13.68], [-4.31, 2.58, 16.0], [-7.22, -0.83, 6.63], [-7.22, 2.5, 8.99], [-5.77, -1.67, 11.34], [0.01, 1.67, 13.7], [0.01, -0.09, 15.99], [-1.44, 4.17, 6.63], [-1.44, 2.5, 8.99], [0.0, 3.33, 11.34], [-1.43, 4.15, 13.69], [-1.43, 2.47, 16.07], [-2.5, 3.72, 27.86], [-2.5, 1.22, 26.9], [-3.7, 2.48, 24.91], [-3.7, -0.02, 23.93], [-4.89, -1.27, 22.03], [-4.91, 1.21, 21.1], [-4.79, 1.32, 18.32], [-2.36, 1.33, 19.32], [-0.1, 1.22, 27.86], [-0.09, 3.72, 26.9], [-1.29, -0.02, 24.91], [-1.29, 2.48, 23.93], [-2.49, 1.23, 22.02], [-2.5, 3.71, 21.1], [-2.39, 3.82, 18.31], [0.03, 3.83, 19.32], [-4.91, 1.22, 27.86], [-4.91, -1.28, 26.9], [-6.11, -0.02, 24.91], [-6.11, 2.48, 23.93], [-0.08, 3.73, 22.03], [-0.1, 1.21, 21.1], [0.02, 1.29, 18.3], [-4.77, -1.17, 19.32]], "largest_force_eV_per_A": 0.06}, "notes_on_the_results": {"warnings": ["TaAs has few states at its Fermi level, which its faces, strain or doping can therefore move, and it's calculated without spin–orbit coupling.", "The joined cell has rearranged, moving an atom of Ta in TaAs by 2.1 Å, and another search could end elsewhere.", "Alone, the slab of TaAs has rearranged, moving an atom of Ta by 2.1 Å, much as in the joined cell. Its bare levels are that slab's, and the work is measured against it.", "The new slab is one more start, and not a search of the face's reconstructions, and the second joined cell is one more placing. A lower joined cell would have a higher work, and could have another line-up and dipole. The comparison with measurements had each search's own bare slabs and joined cell, so it doesn't test a work that is found this way."]}, "run_times": ["structure search with the learned potential PET-MAD and D3 (49 atoms): 75 s on 16 vCPUs (Intel Xeon).", "r²SCAN+rVV10 relaxation of a slab in our DFT code, 3 runs (24 to 49 atoms): 23 to 129 s each on 16 vCPUs (AMD EPYC, Intel Xeon).", "r²SCAN+rVV10 single point of a slab in our DFT code, 3 runs (24 to 49 atoms): 134 to 545 s each on 16 vCPUs (Intel Xeon).", "r²SCAN+rVV10 single point of a slab in our DFT code, 2 runs (49 atoms): 176 to 255 s each on 16 vCPUs (AMD EPYC, Intel Xeon).", "r²SCAN+rVV10 single point of a slab in our DFT code, 3 runs (24 to 25 atoms): 114 to 155 s each on 8 vCPUs (Intel Xeon).", "r²SCAN+rVV10 relaxation of a slab in our DFT code, 2 runs (24 to 49 atoms): 81 to 331 s each on 8 vCPUs (Intel Xeon).", "search of a film's placings with the learned potential PET-MAD and D3 (49 atoms): 23 s on 16 vCPUs (Intel Xeon)."]}